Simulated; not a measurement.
{"formula": "BaTiO3", "space_group": "C222_1", "property": "point defect", "of": {"defect": "interstitial O"}, "method": {"name": "HSE06 supercell at one k-point, with the atoms held where r²SCAN left them after a search in PBEsol, and corrected for its size", "program": "VASP 6.6.1, with our DFT code for the band gap and the permittivities, and pydefect 0.10.1 for the correction"}, "notes": ["Only its likeliest places were calculated, so a lower one may have been missed. Only the nearest neighbours are listed, so longer bonds may be left out.", "In such a compound of Ti, HSE06's gap may be too wide as well as too narrow, and the levels' depths err with it.", "The remaining notes are on the crystal's structure and ground state.", "The crystal lies 6 meV per atom above another structure of this formula, a measured one (COD 9016624) in space group R3m.", "A real form can lie above another if it is made at high pressure or temperature. DFT can also misrank two forms, as r²SCAN puts rutile above anatase, and hcp Co above bcc.", "The gap in r²SCAN is typically 20 to 30% too narrow, by our tests."], "caution": "Some of these results are doubtful; see the notes after them.", "structure": {"cell": {"a": 5.764, "b": 9.914, "c": 13.987}, "sites": [["Ba", "4b", 0, 0.0009, 0.25], ["Ba", "8c", 0.0146, 0.3343, 0.0966], ["Ti", "4a", 0.0271, 0, 0], ["Ti", "8c", 0.0237, 0.3314, 0.8461], ["O", "4b", 0, 0.5208, 0.25], ["O", "8c", 0.0004, 0.1644, 0.9196], ["O", "8c", 0.2244, 0.2557, 0.7532], ["O", "8c", 0.2473, 0.0822, 0.0806], ["O", "8c", 0.2489, 0.0844, 0.4191]], "relaxed_in": "r²SCAN", "starting_structure": "a calculated one from the Materials Project"}, "values": {"host_band_gap_eV": 3.6, "stable_charges": [0, -2], "further_charges_may_be_stable": true, "transition_levels": [{"charges": "0/-2", "above_valence_band_eV": 2.39, "below_conduction_band_eV": 1.21}]}, "ground_state": {"method": "r²SCAN", "program": "our DFT code", "energy_above_hull_meV_per_atom": 6, "magnetic_order": "none"}, "notes_on_the_results": {"notes": ["Charges from 0 to −2 were calculated, in a supercell of 90 atoms whose images lie 9.9 Å apart. There, at one mean-value k-point, away from Γ, VASP relaxed nine defect structures with PBEsol, and then, with r²SCAN, the best at each charge that the defect held. A relaxation stops, often at its first step in the second functional, once it is predicted to gain under 4 meV more in the first or 8 meV in the second, and that gain is counted. One that runs out of steps may have up to 50 meV left. The size correction (after Kumagai and Oba) uses a static permittivity taken as 29 to over 200 by axis. In our DFT code's perturbation theory with r²SCAN a polar vibration is too near zero in frequency to fix the permittivity, and that vibration is taken as real and very soft.", "VASP then ran HSE06 on three of the defect's structures and on the perfect cell, with the atoms held. Those are the states that were stable in r²SCAN or might become so, and the hybrid hasn't tested any other charge. The valence-band top is the perfect cell's highest level, moved by r²SCAN's step from its k-point to the true top, and the gap of 3.6 eV is HSE06's by our DFT code.", "As the Fermi level rises through the gap, the defect's charge goes from 0 to −2. (0/−2) lies 2.39 eV above the valence-band top and 1.21 eV below the conduction-band bottom. It takes more than one electron at once (negative U), and there the charge −1 lies 0.71 eV higher. No positive state was found to be stable in the gap.", "Counting from the valence-band top, the study from r²SCAN's energies, in the same gap, has (0/−2) at 2.27 eV.", "At a charge of −2, it has 2 Ti at 1.92 to 1.97 Å, 1 O at 2.17 Å and 2 Ba at 2.52 Å, and one O atom has moved 1.0 Å away from it. At a charge of 0, it has 1 O at 1.47 Å.", "At a charge of 0, HSE06 leaves a force of 1.3 eV/Å, net of any in the perfect cell, on an atom, so that state might gain up to some tenths of an eV by relaxing.", "No run was made at a positive charge, since the search stops where PBEsol shows no level of the defect's own for more holes, so such a state isn't ruled out."], "on_the_method": {"known_error": "This sort of defect wasn't checked systematically, but donors' levels deeper than 0.1 eV were 0.3 eV from measured ones on average, and anion vacancies' 0.5 eV."}}, "run_times": {"this_property": ["Our DFT code, r²SCAN single point (30 atoms, 24 k-points): 22 s on 4 vCPUs (AMD EPYC).", "Our DFT code, HSE06 single point (30 atoms, 32 k-points): 3.1 min on 16 vCPUs (AMD EPYC).", "Our DFT code, r²SCAN single point with band energies (30 atoms, 75 k-points, bands at 4 k-points): 14 s on 16 vCPUs (AMD EPYC).", "Our DFT code, r²SCAN DFPT Γ-point phonons, permittivity and Born charges with their ground state (30 atoms, 48 k-points, further k-points of its own for the field's response): 2.5 min on 16 vCPUs (AMD EPYC).", "Our DFT code, r²SCAN DFPT Γ-point phonons with their ground state (30 atoms, 192 k-points): 8.7 min on 16 vCPUs (AMD EPYC).", "pydefect, finite-size charge corrections, 16 runs: 2 to 12 s each on 4 vCPUs (Intel Xeon), summing to 83 s.", "Its runs, timed or not, include those on the perfect crystal, and the semilocal search for the defect's structures."]}}